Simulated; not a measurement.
{"series": "Hf0.5Zr0.5O2 with 2 X on cation sites, in a cell of 32 formula units, as a (001) film at +2% strain", "what_changes": "the element X", "about": "These values are gathered from the members' own records, and the series may have further members that aren't given here. A pair of members is compared in the methods that have both. The methods disagree on it if two put it in opposite orders, each by more than any stated margin, and it's otherwise too close to tell if one is within that margin. Signs are counted likewise. A percentage is null where the mean size is within the margin. Agreement between methods doesn't show that they're right.", "quantities": [{"quantity": "the monoclinic (P2₁/c) phase's energy over that of the polar phase in the film's named orientation, in meV per formula unit", "methods_and_checks": ["DFT, from structures that the learned potential PET-MAD proposed. Each semilocal functional has its own relaxations, and any other method is a single point on those of r²SCAN+rVV10. A film is a bulk cell, strained from its own composition's stress-free polar phase. This phase takes its lowest orientation on that plane in r²SCAN+rVV10, while the polar one that it's set against isn't turned. The other methods mostly keep that orientation, which needn't be their lowest. The nearest checks against measurements follow, for r²SCAN+rVV10. The tetragonal phase's energy over the monoclinic's at 0 K, against the heats of that change in hot HfO2 and ZrO2: 28% too high on 2 values (mark 30%); the change is 98% off. This missed our marks. Whether the dopants with which one lab found a high remanent polarisation (Y, La, Sr, Ba, Nd, Sm and Er) favour polar over monoclinic HfO2, at 6.25%, more than those with a low one (Al, Ga, In, Mg, Co and Ni): 42 of 42 pairs go the right way. This met our marks. The order within either group wasn't tested. Which way HfO2's phases move with more Y, Sr, Ba, Mg or Ce, against experiment: 5 of 6 go the right way. This met our marks. The wrong one is Mg's."], "members": [{"member": "Si", "note": "No value, as the polar phase distorted past our own limits for counting it as that phase, or changed its variant."}, {"member": "Ge", "note": "The polar phase isn't kept in r²SCAN.", "r²SCAN+rVV10": -61.3, "PBEsol": -76.9, "LDA": -69.4, "HSE06": -81.8}, {"member": "Ce", "r²SCAN+rVV10": -55.8, "r²SCAN": -73.2, "PBEsol": -73.7, "LDA": -61.7, "HSE06": -86.1}, {"member": "Ti", "r²SCAN+rVV10": -68.9, "r²SCAN": -84.1, "PBEsol": -86.5, "LDA": -77.8, "HSE06": -92.0}, {"member": "Sn", "r²SCAN+rVV10": -64.1, "r²SCAN": -79.5, "PBEsol": -80.1, "LDA": -70.4, "HSE06": -88.2}], "agreement": {"margin": 2.0, "all methods": {"on_each_member's_sign": {"agree": 4, "disagree": 0}, "on_each_pair's_order": {"agree": 4, "disagree": 1, "too_close_to_tell": 1}}, "PBEsol against r²SCAN+rVV10": {"on_each_member's_sign": {"agree": 4, "disagree": 0}, "on_each_pair's_order": {"agree": 6, "disagree": 0}, "mean_difference": -16.8, "mean_absolute_difference_as_percent_of_the_mean_size": 26.8, "mean_absolute_difference_in_changes_between_members_as_percent_of_their_mean_size": 20.2}, "LDA against r²SCAN+rVV10": {"on_each_member's_sign": {"agree": 4, "disagree": 0}, "on_each_pair's_order": {"agree": 5, "disagree": 0, "too_close_to_tell": 1}, "mean_difference": -7.3, "mean_absolute_difference_as_percent_of_the_mean_size": 11.7, "mean_absolute_difference_in_changes_between_members_as_percent_of_their_mean_size": 25.7}, "HSE06 against r²SCAN+rVV10": {"on_each_member's_sign": {"agree": 4, "disagree": 0}, "on_each_pair's_order": {"agree": 5, "disagree": 1}, "mean_difference": -24.5, "mean_absolute_difference_as_percent_of_the_mean_size": 39.2, "mean_absolute_difference_in_changes_between_members_as_percent_of_their_mean_size": 72.2}, "r²SCAN against r²SCAN+rVV10": {"on_each_member's_sign": {"agree": 3, "disagree": 0}, "on_each_pair's_order": {"agree": 3, "disagree": 0}, "mean_difference": -16.0, "mean_absolute_difference_as_percent_of_the_mean_size": 25.4, "mean_absolute_difference_in_changes_between_members_as_percent_of_their_mean_size": 16.8}}}, {"quantity": "the best-oriented polar phase's energy over that of the polar phase in the film's named orientation, in meV per formula unit", "methods_and_checks": ["DFT, from structures that the learned potential PET-MAD proposed. Each semilocal functional has its own relaxations, and any other method is a single point on those of r²SCAN+rVV10. A film is a bulk cell, strained from its own composition's stress-free polar phase. This phase takes its lowest orientation on that plane in r²SCAN+rVV10, while the polar one that it's set against isn't turned. The other methods mostly keep that orientation, which needn't be their lowest. The nearest checks against measurements follow, for r²SCAN+rVV10. The tetragonal phase's energy over the monoclinic's at 0 K, against the heats of that change in hot HfO2 and ZrO2: 28% too high on 2 values (mark 30%); the change is 98% off. This missed our marks. Whether the dopants with which one lab found a high remanent polarisation (Y, La, Sr, Ba, Nd, Sm and Er) favour polar over monoclinic HfO2, at 6.25%, more than those with a low one (Al, Ga, In, Mg, Co and Ni): 42 of 42 pairs go the right way. This met our marks. The order within either group wasn't tested. Which way HfO2's phases move with more Y, Sr, Ba, Mg or Ce, against experiment: 5 of 6 go the right way. This met our marks. The wrong one is Mg's."], "members": [{"member": "Si", "note": "No value, as the polar phase distorted past our own limits for counting it as that phase, or changed its variant."}, {"member": "Ge", "note": "The polar phase isn't kept in r²SCAN.", "r²SCAN+rVV10": -13.2, "PBEsol": -11.7, "LDA": -11.2, "HSE06": -13.2}, {"member": "Ce", "r²SCAN+rVV10": -12.0, "r²SCAN": -12.2, "PBEsol": -10.9, "LDA": -10.5, "HSE06": -11.6}, {"member": "Ti", "r²SCAN+rVV10": -12.3, "r²SCAN": -12.6, "PBEsol": -11.2, "LDA": -11.1, "HSE06": -11.6}, {"member": "Sn", "r²SCAN+rVV10": -13.3, "r²SCAN": -13.5, "PBEsol": -12.0, "LDA": -11.7, "HSE06": -12.7}], "agreement": {"margin": 2.0, "all methods": {"on_each_member's_sign": {"agree": 4, "disagree": 0}, "on_each_pair's_order": {"agree": 0, "disagree": 0, "too_close_to_tell": 6}}, "PBEsol against r²SCAN+rVV10": {"on_each_member's_sign": {"agree": 4, "disagree": 0}, "on_each_pair's_order": {"agree": 0, "disagree": 0, "too_close_to_tell": 6}, "mean_difference": 1.25, "mean_absolute_difference_as_percent_of_the_mean_size": 9.8, "mean_absolute_difference_in_changes_between_members_as_percent_of_their_mean_size": null}, "LDA against r²SCAN+rVV10": {"on_each_member's_sign": {"agree": 4, "disagree": 0}, "on_each_pair's_order": {"agree": 0, "disagree": 0, "too_close_to_tell": 6}, "mean_difference": 1.58, "mean_absolute_difference_as_percent_of_the_mean_size": 12.4, "mean_absolute_difference_in_changes_between_members_as_percent_of_their_mean_size": null}, "HSE06 against r²SCAN+rVV10": {"on_each_member's_sign": {"agree": 4, "disagree": 0}, "on_each_pair's_order": {"agree": 0, "disagree": 0, "too_close_to_tell": 6}, "mean_difference": 0.425, "mean_absolute_difference_as_percent_of_the_mean_size": 3.3, "mean_absolute_difference_in_changes_between_members_as_percent_of_their_mean_size": null}, "r²SCAN against r²SCAN+rVV10": {"on_each_member's_sign": {"agree": 3, "disagree": 0}, "on_each_pair's_order": {"agree": 0, "disagree": 0, "too_close_to_tell": 3}, "mean_difference": -0.233, "mean_absolute_difference_as_percent_of_the_mean_size": 1.9, "mean_absolute_difference_in_changes_between_members_as_percent_of_their_mean_size": null}}}, {"quantity": "the polar phase's gap, in eV", "methods_and_checks": ["DFT, from structures that the learned potential PET-MAD proposed. Each semilocal functional has its own relaxations, and any other method is a single point on those of r²SCAN+rVV10. A film is a bulk cell, strained from its own composition's stress-free polar phase. The gap counts a defect's level. The nearest checks against measurements follow. The HSE06 gap, against a film of Hf0.5Zr0.5O2: 6% too high on 1 value (mark 10%). This met our marks."], "members": [{"member": "Si", "note": "No value, as the polar phase distorted past our own limits for counting it as that phase, or changed its variant."}, {"member": "Ge", "note": "The polar phase isn't kept in r²SCAN.", "r²SCAN+rVV10": 4.48, "PBEsol": 3.83, "LDA": 3.84, "HSE06": 5.63}, {"member": "Ce", "r²SCAN+rVV10": 2.27, "r²SCAN": 2.24, "PBEsol": 2.0, "LDA": 2.06, "HSE06": 3.85}, {"member": "Ti", "r²SCAN+rVV10": 3.46, "r²SCAN": 3.51, "PBEsol": 3.06, "LDA": 3.03, "HSE06": 4.73}, {"member": "Sn", "r²SCAN+rVV10": 4.31, "r²SCAN": 4.36, "PBEsol": 3.62, "LDA": 3.62, "HSE06": 5.42}], "agreement": {"margin": 0.03, "all methods": {"on_each_member's_sign": {"agree": 4, "disagree": 0}, "on_each_pair's_order": {"agree": 6, "disagree": 0}}, "PBEsol against r²SCAN+rVV10": {"on_each_member's_sign": {"agree": 4, "disagree": 0}, "on_each_pair's_order": {"agree": 6, "disagree": 0}, "mean_difference": -0.502, "mean_absolute_difference_as_percent_of_the_mean_size": 13.8, "mean_absolute_difference_in_changes_between_members_as_percent_of_their_mean_size": 20.2}, "LDA against r²SCAN+rVV10": {"on_each_member's_sign": {"agree": 4, "disagree": 0}, "on_each_pair's_order": {"agree": 6, "disagree": 0}, "mean_difference": -0.493, "mean_absolute_difference_as_percent_of_the_mean_size": 13.6, "mean_absolute_difference_in_changes_between_members_as_percent_of_their_mean_size": 22.1}, "HSE06 against r²SCAN+rVV10": {"on_each_member's_sign": {"agree": 4, "disagree": 0}, "on_each_pair's_order": {"agree": 6, "disagree": 0}, "mean_difference": 1.28, "mean_absolute_difference_as_percent_of_the_mean_size": 35.2, "mean_absolute_difference_in_changes_between_members_as_percent_of_their_mean_size": 20.5}, "r²SCAN against r²SCAN+rVV10": {"on_each_member's_sign": {"agree": 3, "disagree": 0}, "on_each_pair's_order": {"agree": 3, "disagree": 0}, "mean_difference": 0.0233, "mean_absolute_difference_as_percent_of_the_mean_size": 1.3, "mean_absolute_difference_in_changes_between_members_as_percent_of_their_mean_size": 3.9}}}, {"quantity": "the barrier to uniform reversal by the tetragonal structure, in meV per formula unit", "methods_and_checks": ["DFT, from structures that the learned potential PET-MAD proposed. Each semilocal functional has its own relaxations, and any other method is a single point on those of r²SCAN+rVV10. A film is a bulk cell, strained from its own composition's stress-free polar phase. A barrier is its top over the starting state, so it leaves out the larger climb from any lower structure on the way. Barriers have no measured values. The nearest checks against measurements follow, for r²SCAN+rVV10. The steepest slope of a uniform reversal's energy against its polarisation, on the route where it's least, against the coercive fields along c of (111) HfO2 films with Ce, Y or Zr: 7.7 times as large on 5 values (mark 50%). This missed our marks. Films switch by nuclei and moving walls."], "members": [{"member": "Si", "note": "No value, as the polar phase distorted past our own limits for counting it as that phase, or changed its variant."}, {"member": "Ge", "note": "The polar phase isn't kept in r²SCAN. Its own record lists a doubt. In r²SCAN+rVV10 the band by the tetragonal structure passes through a structure 36 meV per formula unit below both polar states. The barrier that is given counts from the start, and the climb out of that structure is larger.", "r²SCAN+rVV10": 12.6, "PBEsol": 10.6, "LDA": 15.5, "HSE06": 7.1}, {"member": "Ce", "note": "Its own record lists a doubt. In r²SCAN the band by the tetragonal structure settled on another way than in r²SCAN+rVV10, so its top (44.9 meV per formula unit) isn't counted as this route's barrier. In LDA the band by the tetragonal structure settled on another way than in r²SCAN+rVV10, so its top (52.9 meV per formula unit) isn't counted as this route's barrier.", "r²SCAN+rVV10": 53.3, "PBEsol": 52.0, "HSE06": 52.9}, {"member": "Ti", "note": "No value, for a reason that its own record gives."}, {"member": "Sn", "note": "Its own record lists a doubt. In r²SCAN+rVV10 the band by the tetragonal structure passes through a structure 56 meV per formula unit below both polar states. The barrier that is given counts from the start, and the climb out of that structure is larger. In r²SCAN the band by the tetragonal structure falls into another phase, and has its top between two forms of that, so its top (41.1 meV per formula unit) isn't counted as this route's barrier. In PBEsol the band by the tetragonal structure falls into another phase, and has its top between two forms of that, so its top (42.7 meV per formula unit) isn't counted as this route's barrier.", "r²SCAN+rVV10": 52.7, "LDA": 53.2, "HSE06": 51.8}], "agreement": {"margin": 2.0, "all methods": {"on_each_member's_sign": {"agree": 3, "disagree": 0}, "on_each_pair's_order": {"agree": 2, "disagree": 0, "too_close_to_tell": 1}}, "HSE06 against r²SCAN+rVV10": {"on_each_member's_sign": {"agree": 3, "disagree": 0}, "on_each_pair's_order": {"agree": 2, "disagree": 0, "too_close_to_tell": 1}, "mean_difference": -2.27, "mean_absolute_difference_as_percent_of_the_mean_size": 5.7, "mean_absolute_difference_in_changes_between_members_as_percent_of_their_mean_size": 12.5}, "PBEsol against r²SCAN+rVV10": {"on_each_member's_sign": {"agree": 2, "disagree": 0}, "on_each_pair's_order": {"agree": 1, "disagree": 0}, "mean_difference": -1.65, "mean_absolute_difference_as_percent_of_the_mean_size": 5.0, "mean_absolute_difference_in_changes_between_members_as_percent_of_their_mean_size": 1.7}, "LDA against r²SCAN+rVV10": {"on_each_member's_sign": {"agree": 2, "disagree": 0}, "on_each_pair's_order": {"agree": 1, "disagree": 0}, "mean_difference": 1.7, "mean_absolute_difference_as_percent_of_the_mean_size": 5.2, "mean_absolute_difference_in_changes_between_members_as_percent_of_their_mean_size": 6.0}}}, {"quantity": "the barrier to uniform reversal across the cation planes, in meV per formula unit", "methods_and_checks": ["DFT, from structures that the learned potential PET-MAD proposed. Each semilocal functional has its own relaxations, and any other method is a single point on those of r²SCAN+rVV10. A film is a bulk cell, strained from its own composition's stress-free polar phase. A barrier is its top over the starting state, so it leaves out the larger climb from any lower structure on the way. Barriers have no measured values. The nearest checks against measurements follow, for r²SCAN+rVV10. The steepest slope of a uniform reversal's energy against its polarisation, on the route where it's least, against the coercive fields along c of (111) HfO2 films with Ce, Y or Zr: 7.7 times as large on 5 values (mark 50%). This missed our marks. Films switch by nuclei and moving walls."], "members": [{"member": "Si", "note": "No value, as the polar phase distorted past our own limits for counting it as that phase, or changed its variant."}, {"member": "Ge", "note": "No value, as the reversed state distorted past our own limits for counting it as that phase, or changed its variant."}, {"member": "Ce", "r²SCAN+rVV10": 152.4, "r²SCAN": 172.3, "PBEsol": 154.7, "LDA": 142.3, "HSE06": 192.8}, {"member": "Ti", "r²SCAN+rVV10": 153.0, "r²SCAN": 176.7, "PBEsol": 153.2, "LDA": 137.1, "HSE06": 195.7}, {"member": "Sn", "r²SCAN+rVV10": 159.5, "r²SCAN": 183.0, "PBEsol": 160.3, "LDA": 145.2, "HSE06": 202.8}], "agreement": {"margin": 2.0, "all methods": {"on_each_member's_sign": {"agree": 3, "disagree": 0}, "on_each_pair's_order": {"agree": 2, "disagree": 1}}, "r²SCAN against r²SCAN+rVV10": {"on_each_member's_sign": {"agree": 3, "disagree": 0}, "on_each_pair's_order": {"agree": 2, "disagree": 0, "too_close_to_tell": 1}, "mean_difference": 22.4, "mean_absolute_difference_as_percent_of_the_mean_size": 14.4, "mean_absolute_difference_in_changes_between_members_as_percent_of_their_mean_size": 53.5}, "PBEsol against r²SCAN+rVV10": {"on_each_member's_sign": {"agree": 3, "disagree": 0}, "on_each_pair's_order": {"agree": 2, "disagree": 0, "too_close_to_tell": 1}, "mean_difference": 1.1, "mean_absolute_difference_as_percent_of_the_mean_size": 0.7, "mean_absolute_difference_in_changes_between_members_as_percent_of_their_mean_size": 29.6}, "LDA against r²SCAN+rVV10": {"on_each_member's_sign": {"agree": 3, "disagree": 0}, "on_each_pair's_order": {"agree": 2, "disagree": 0, "too_close_to_tell": 1}, "mean_difference": -13.4, "mean_absolute_difference_as_percent_of_the_mean_size": 8.7, "mean_absolute_difference_in_changes_between_members_as_percent_of_their_mean_size": 81.7}, "HSE06 against r²SCAN+rVV10": {"on_each_member's_sign": {"agree": 3, "disagree": 0}, "on_each_pair's_order": {"agree": 2, "disagree": 0, "too_close_to_tell": 1}, "mean_difference": 42.1, "mean_absolute_difference_as_percent_of_the_mean_size": 27.2, "mean_absolute_difference_in_changes_between_members_as_percent_of_their_mean_size": 40.8}}}, {"quantity": "the barrier on the lowest free path found, in meV per formula unit", "methods_and_checks": ["DFT, from structures that the learned potential PET-MAD proposed. Each semilocal functional has its own relaxations, and any other method is a single point on those of r²SCAN+rVV10. A film is a bulk cell, strained from its own composition's stress-free polar phase. A barrier is its top over the starting state, so it leaves out the larger climb from any lower structure on the way. On a free path the rows of atoms needn't reverse in step, so its barrier depends on the cell's size. The main method is r²SCAN+rVV10. The other methods have only the saddle that is highest in the main one. Barriers have no measured values. The nearest checks against measurements follow, for r²SCAN+rVV10. The steepest slope of a uniform reversal's energy against its polarisation, on the route where it's least, against the coercive fields along c of (111) HfO2 films with Ce, Y or Zr: 7.7 times as large on 5 values (mark 50%). This missed our marks. Films switch by nuclei and moving walls."], "members": [{"member": "Si", "note": "No value, as the polar phase distorted past our own limits for counting it as that phase, or changed its variant."}, {"member": "Ge", "note": "The polar phase isn't kept in r²SCAN. Its rows are in step at its top. Not every route had a reversed state to search towards. Its own record lists a doubt. In PET-MAD the free path passes through a structure 64 meV per formula unit below both polar states. The barrier that is given counts from the start, and the climb out of that structure is larger. The structure found as the free path's top lies no higher than an end of its path in HSE06 (-1.4 meV per formula unit), so it's no top there, and isn't given as a barrier.", "r²SCAN+rVV10": 0.8, "PBEsol": 0.3, "LDA": 2.6}, {"member": "Ce", "note": "Its rows are in step at its top. Its own record lists a doubt. In PET-MAD the free path passes through a structure 60 meV per formula unit below both polar states. The barrier that is given counts from the start, and the climb out of that structure is larger. On the free path HSE06 has only a point at the r²SCAN+rVV10 top, and is much lower there. Its own top may lie elsewhere on that path and be higher.", "r²SCAN+rVV10": 16.6, "r²SCAN": 9.4, "PBEsol": 14.6, "LDA": 24.0, "HSE06": 6.3}, {"member": "Ti", "note": "Its rows are in step at its top. Its own record lists a doubt. In PET-MAD the free path passes through a structure 72 meV per formula unit below both polar states. The barrier that is given counts from the start, and the climb out of that structure is larger. The structure found as the free path's top lies no higher than an end of its path in HSE06 (-1.6 meV per formula unit), so it's no top there, and isn't given as a barrier.", "r²SCAN+rVV10": 6.0, "r²SCAN": 1.3, "PBEsol": 4.5, "LDA": 10.8}, {"member": "Sn", "note": "Its rows are in step at its top. Its own record lists a doubt. In PET-MAD the free path passes through a structure 68 meV per formula unit below both polar states. The barrier that is given counts from the start, and the climb out of that structure is larger. On the free path HSE06 has only a point at the r²SCAN+rVV10 top, and is much lower there. Its own top may lie elsewhere on that path and be higher.", "r²SCAN+rVV10": 10.8, "r²SCAN": 4.6, "PBEsol": 9.5, "LDA": 17.6, "HSE06": 1.8}], "agreement": {"margin": 2.0, "all methods": {"on_each_member's_sign": {"agree": 1, "disagree": 0, "too_close_to_tell": 3}, "on_each_pair's_order": {"agree": 6, "disagree": 0}}, "PBEsol against r²SCAN+rVV10": {"on_each_member's_sign": {"agree": 3, "disagree": 0, "too_close_to_tell": 1}, "on_each_pair's_order": {"agree": 6, "disagree": 0}, "mean_difference": -1.33, "mean_absolute_difference_as_percent_of_the_mean_size": 15.5, "mean_absolute_difference_in_changes_between_members_as_percent_of_their_mean_size": 9.0}, "LDA against r²SCAN+rVV10": {"on_each_member's_sign": {"agree": 3, "disagree": 0, "too_close_to_tell": 1}, "on_each_pair's_order": {"agree": 6, "disagree": 0}, "mean_difference": 5.2, "mean_absolute_difference_as_percent_of_the_mean_size": 60.8, "mean_absolute_difference_in_changes_between_members_as_percent_of_their_mean_size": 36.0}, "r²SCAN against r²SCAN+rVV10": {"on_each_member's_sign": {"agree": 2, "disagree": 0, "too_close_to_tell": 1}, "on_each_pair's_order": {"agree": 3, "disagree": 0}, "mean_difference": -6.03, "mean_absolute_difference_as_percent_of_the_mean_size": 54.2, "mean_absolute_difference_in_changes_between_members_as_percent_of_their_mean_size": 23.6}, "HSE06 against r²SCAN+rVV10": {"on_each_member's_sign": {"agree": 1, "disagree": 0, "too_close_to_tell": 1}, "on_each_pair's_order": {"agree": 1, "disagree": 0}, "mean_difference": -9.65, "mean_absolute_difference_as_percent_of_the_mean_size": 70.4, "mean_absolute_difference_in_changes_between_members_as_percent_of_their_mean_size": 22.4}}}, {"quantity": "the polarisation that reverses by the tetragonal structure, in μC/cm²", "methods_and_checks": ["DFT, from structures that the learned potential PET-MAD proposed. Each semilocal functional has its own relaxations, and any other method is a single point on those of r²SCAN+rVV10. A film is a bulk cell, strained from its own composition's stress-free polar phase. The nearest checks against measurements follow, for r²SCAN+rVV10. The polarisation by the tetragonal route, against spontaneous ones inferred from Y-doped HfO2 films: 12% off on 3 values (mark 20%). This met our marks. That polarisation, against √3 times the remanent one of (111) HfO2 films with Ce, Y or Zr: 2.1 times as large on 5 values (mark 20%); the changes are 46% off; 2 of 2 go the right way. This missed our marks. A remanent value counts only the part of a film that is polar and switches."], "members": [{"member": "Si", "note": "No value, as the polar phase distorted past our own limits for counting it as that phase, or changed its variant."}, {"member": "Ge", "note": "The polar phase isn't kept in r²SCAN.", "r²SCAN+rVV10": 36.0, "PBEsol": 37.3, "LDA": 41.6}, {"member": "Ce", "r²SCAN+rVV10": 43.8, "r²SCAN": 40.8, "PBEsol": 44.4, "LDA": 47.9}, {"member": "Ti", "r²SCAN+rVV10": 43.0, "r²SCAN": 39.2, "PBEsol": 44.1, "LDA": 48.9}, {"member": "Sn", "r²SCAN+rVV10": 42.6, "r²SCAN": 39.0, "PBEsol": 43.7, "LDA": 48.0}], "agreement": {"margin": 0.3, "all methods": {"on_each_member's_sign": {"agree": 4, "disagree": 0}, "on_each_pair's_order": {"agree": 3, "disagree": 1, "too_close_to_tell": 2}}, "PBEsol against r²SCAN+rVV10": {"on_each_member's_sign": {"agree": 4, "disagree": 0}, "on_each_pair's_order": {"agree": 5, "disagree": 0, "too_close_to_tell": 1}, "mean_difference": 1.03, "mean_absolute_difference_as_percent_of_the_mean_size": 2.5, "mean_absolute_difference_in_changes_between_members_as_percent_of_their_mean_size": 8.8}, "LDA against r²SCAN+rVV10": {"on_each_member's_sign": {"agree": 4, "disagree": 0}, "on_each_pair's_order": {"agree": 4, "disagree": 1, "too_close_to_tell": 1}, "mean_difference": 5.25, "mean_absolute_difference_as_percent_of_the_mean_size": 12.7, "mean_absolute_difference_in_changes_between_members_as_percent_of_their_mean_size": 23.5}, "r²SCAN against r²SCAN+rVV10": {"on_each_member's_sign": {"agree": 3, "disagree": 0}, "on_each_pair's_order": {"agree": 2, "disagree": 0, "too_close_to_tell": 1}, "mean_difference": -3.47, "mean_absolute_difference_as_percent_of_the_mean_size": 8.0, "mean_absolute_difference_in_changes_between_members_as_percent_of_their_mean_size": 66.7}}}, {"quantity": "the polarisation that reverses across the cation planes, in μC/cm²", "methods_and_checks": ["DFT, from structures that the learned potential PET-MAD proposed. Each semilocal functional has its own relaxations, and any other method is a single point on those of r²SCAN+rVV10. A film is a bulk cell, strained from its own composition's stress-free polar phase. The nearest checks against measurements follow, for r²SCAN+rVV10. The polarisation by the tetragonal route, against spontaneous ones inferred from Y-doped HfO2 films: 12% off on 3 values (mark 20%). This met our marks. That polarisation, against √3 times the remanent one of (111) HfO2 films with Ce, Y or Zr: 2.1 times as large on 5 values (mark 20%); the changes are 46% off; 2 of 2 go the right way. This missed our marks. A remanent value counts only the part of a film that is polar and switches."], "members": [{"member": "Si", "note": "No value, as the polar phase distorted past our own limits for counting it as that phase, or changed its variant."}, {"member": "Ge", "note": "No value, as the reversed state distorted past our own limits for counting it as that phase, or changed its variant."}, {"member": "Ce", "r²SCAN+rVV10": 71.6, "r²SCAN": 74.0, "PBEsol": 71.4, "LDA": 69.7}, {"member": "Ti", "r²SCAN+rVV10": 74.6, "r²SCAN": 77.9, "PBEsol": 73.7, "LDA": 70.8}, {"member": "Sn", "r²SCAN+rVV10": 74.1, "r²SCAN": 77.1, "PBEsol": 73.2, "LDA": 70.7}], "agreement": {"margin": 0.3, "all methods": {"on_each_member's_sign": {"agree": 3, "disagree": 0}, "on_each_pair's_order": {"agree": 2, "disagree": 0, "too_close_to_tell": 1}}, "r²SCAN against r²SCAN+rVV10": {"on_each_member's_sign": {"agree": 3, "disagree": 0}, "on_each_pair's_order": {"agree": 3, "disagree": 0}, "mean_difference": 2.9, "mean_absolute_difference_as_percent_of_the_mean_size": 3.9, "mean_absolute_difference_in_changes_between_members_as_percent_of_their_mean_size": 30.0}, "PBEsol against r²SCAN+rVV10": {"on_each_member's_sign": {"agree": 3, "disagree": 0}, "on_each_pair's_order": {"agree": 3, "disagree": 0}, "mean_difference": -0.667, "mean_absolute_difference_as_percent_of_the_mean_size": 0.9, "mean_absolute_difference_in_changes_between_members_as_percent_of_their_mean_size": 23.3}, "LDA against r²SCAN+rVV10": {"on_each_member's_sign": {"agree": 3, "disagree": 0}, "on_each_pair's_order": {"agree": 2, "disagree": 0, "too_close_to_tell": 1}, "mean_difference": -3.03, "mean_absolute_difference_as_percent_of_the_mean_size": 4.1, "mean_absolute_difference_in_changes_between_members_as_percent_of_their_mean_size": 63.3}}}]}